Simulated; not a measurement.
{"formula": "Tl2InPuBr6", "space_group": "P2_1/c", "property": "electric field gradients and quadrupole couplings", "method": {"name": "r²SCAN+U (U = 1 eV on Pu)", "program": "dft", "known_error": "In our tests on 74 crystals, none a known magnet or with a U, 83 quadrupole couplings lay typically 10% from the measured ones, but small ones can be far off, and in four salts with nearly degenerate d orbitals Fe's Mössbauer splittings were mostly 1.6 to 3 times too large."}, "notes": ["The gradients are for atoms at rest. Vzz is the tensor's principal value of largest size. A coupling is the size of eQVzz/h, for the isotope's tabulated quadrupole moment Q (Stone, IAEA, INDC(NDS)-0833, 2021). A site's number counts its element's sites in the structure's order.", "Spin–orbit coupling is left out, which can move the gradients at and beside Tl, In and Pu. In our tests it moved some heavy elements' by next to nothing, and Bi's in Bi₂Se₃ by over half.", "We haven't compared a gradient at Tl with measurement, so the known error doesn't cover it.", "The gradients are those of the magnetic state, whose order, uneven filling of the orbitals or slight distortion can give a site a gradient or an asymmetry that the structure's symmetry forbids. Where it makes a site's atoms differ, the largest is given. An NQR line leaves out the hyperfine field of that order, which would split it.", "The remaining notes are on the crystal's structure and ground state.", "r²SCAN+U can choose the wrong magnetic order, or give one to a crystal that really has none."], "caution": "The crystal's structure or ground state is in some doubt; see the notes after the results.", "structure": {"cell": {"a": 7.656, "b": 8.658, "c": 12.963, "beta": 120.94}, "sites": [["Tl", "4e", 0.1956, 0.0926, 0.7371], ["In", "2a", 0, 0, 0], ["Pu", "2d", 0.5, 0, 0.5], ["Br", "4e", 0.1379, 0.1647, 0.451], ["Br", "4e", 0.2678, 0.7148, 0.422], ["Br", "4e", 0.4117, 0.0617, 0.2597]], "relaxed_in": "r²SCAN+U (U = 1 eV on Pu)", "starting_structure": "a calculated one from the Alexandria database"}, "values": {"sites": {"Tl": {"Vzz_1e21_V_per_m2": 5.02, "asymmetry": 0.4}, "In": {"Vzz_1e21_V_per_m2": 1.78, "asymmetry": 0.62, "isotope": "115In", "quadrupole_coupling_size_MHz": 33.3, "highest_NQR_line_MHz": 5.37}, "Pu": {"Vzz_1e21_V_per_m2": null}, "Br1": {"Vzz_1e21_V_per_m2": 6.86, "asymmetry": 0.09, "Vzz_axis": "at 17° to its shortest bond (to Pu)", "isotope": "79Br", "quadrupole_coupling_size_MHz": 51.2, "highest_NQR_line_MHz": 25.6}, "Br2": {"Vzz_1e21_V_per_m2": 7.66, "asymmetry": 0.44, "Vzz_axis": "towards a neighbouring Pu", "isotope": "79Br", "quadrupole_coupling_size_MHz": 57.1, "highest_NQR_line_MHz": 29.5}, "Br3": {"Vzz_1e21_V_per_m2": -7.88, "asymmetry": 0.47, "Vzz_axis": "at 79° to its shortest bond (to Pu)", "isotope": "79Br", "quadrupole_coupling_size_MHz": 58.8, "highest_NQR_line_MHz": 30.5}}}, "ground_state": {"method": "r²SCAN+U", "program": "dft", "energy_above_hull_meV_per_atom": 32, "magnetic_order": "ferromagnetic", "kind_of_order_is_decided_in_this_method": false}, "notes_on_the_results": {"notes": ["In 10²¹ V/m², Vzz comes out as +5.96 (asymmetry 0.61) at Pu. That isn't given as a value, since the f shell may be partly filled, and this calculation can't be relied on for which of its orbitals are filled.", "By Löwdin's projections, Br1's p orbital along the axis of Vzz holds 1.73 electrons, and the two across it 1.80 each on average; Br2's p orbital along the axis of Vzz holds 1.74 electrons, and the two across it 1.82 each on average; Br3's p orbital along the axis of Vzz holds 1.84 electrons, and the two across it 1.75 each on average. These counts move charge from anions to cations, so they compare only between sites with like neighbours, and to about 0.03 electron. In our tests an imbalance of under 0.2 electron followed the gradient poorly.", "The remaining notes are on the crystal's structure and ground state.", "The ground state's moments on plutonium are the spins alone, without the orbital moments that spin–orbit coupling brings. The real moments on plutonium, and their order, may be quite different, or they may vanish.", "The magnetic order is undecided, since the lowest states are too close to rank with confidence. The spins lie 7.7 Å or more apart and hardly couple, so they would be paramagnetic at all but the lowest temperatures.", "The electrons with a U may settle in several states, and this is the lowest that a search found in this cell."]}, "run_times": {"this_property": ["r²SCAN+U single point with electric field gradients (20 atoms, 60 k-points, spin-polarised): 2.6 min on 16 vCPUs (Intel Xeon).", "r²SCAN+U single point (20 atoms, 60 k-points, spin-polarised): 61 s on 16 vCPUs (AMD EPYC).", "Together these used 57 vCPU-minutes."]}}